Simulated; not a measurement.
{"formula": "BaMg5Bi4", "space_group": "P-3m1", "property": "phonon spectrum", "method": {"name": "harmonic phonons by finite displacements in r²SCAN+rVV10", "program": "The DFT code for the forces and phonopy 4.13 for the interpolation, with our own scripts for the force constants and sums", "known_error": "In our tests of r²SCAN on insulators without moments, the highest optical frequency at Γ, without any longitudinal shift, was typically 1.3% from the measured one (91 crystals) and the entropy at 298 K 1.2% (62), with nine in ten within about 6 and 4%, but one soft polar mode was 30% too low."}, "notes": ["The force constants are from frozen waves at 4 distinct wavevectors, on a superlattice that is at least 9 Å across.", "The LO–TO splitting is from Born charges and ε∞ found by perturbation theory with r²SCAN.", "The optical frequencies at Γ are without the shift of the longitudinal modes.", "On a superlattice under 10 Å across the displacements may be off by 5% or more, since it has few of the long waves on which they rest.", "The sums over the modes are given whether or not the crystal survives to each temperature, and leave out anharmonicity and thermal expansion.", "An instability between the calculated wavevectors could be missed, as could a weak one to a uniform strain.", "The Debye temperature is that of a Debye spectrum with the same mean frequency, and can lie far from the usual one, which rests on the sound waves.", "The dispersion's lines are in the reciprocal axes of the conventional cell, and run from Γ up to the wave that doubles the primitive cell. A point with * is interpolated, which is least sure for the lowest branches, and can make a real mode imaginary. At ζ = 0 the longitudinal modes have their shift for that direction. On a superlattice under 10 Å across, a low mode with * can be off by half or more, as one was in our test of HfVGe.", "The vibrations are calculated without spin–orbit coupling, which can shift them with such heavy atoms.", "The remaining notes are on the crystal's structure and ground state.", "Without spin–orbit coupling, the gap in r²SCAN+rVV10 of a compound of Pb, Bi or Po can be far wider than the real one, as it is in PbTe and Bi₂Te₃.", "With spin–orbit coupling a gap in r²SCAN+rVV10 is usually too narrow, so it needn't be nearer the real one than the gap without."], "values": {"has_imaginary_modes": false, "highest_frequency_cm-1": 269, "optical_frequencies_at_gamma_cm-1": [35, 35, 37, 37, 55, 55, 59, 71, 80, 80, 87, 105, 114, 114, 163, 194, 194, 194, 194, 210, 215, 221, 221, 222, 222, 236, 238], "highest_longitudinal_frequency_at_gamma_cm-1": 242, "frequencies_at_zone_boundary_cm-1": {"A": [15, 15, 23, 23, 36, 36, 47, 47, 51, 51, 80, 80, 81, 84, 114, 114, 120, 181, 194, 194, 195, 195, 211, 215, 221, 221, 222, 222, 239, 242], "M": [31, 38, 39, 49, 56, 60, 63, 64, 65, 73, 84, 86, 90, 95, 98, 110, 111, 134, 180, 180, 184, 186, 186, 194, 217, 219, 234, 240, 252, 269], "L": [32, 34, 48, 50, 55, 57, 58, 60, 69, 79, 82, 84, 87, 96, 103, 108, 111, 134, 180, 180, 184, 186, 186, 194, 217, 219, 232, 240, 254, 269]}, "dispersion_cm-1": {"(ζ, 0, 0)": {"ζ = 0": [0, 0, 0, 35, 35, 37, 38, 55, 55, 59, 71, 80, 82, 87, 105, 114, 136, 163, 194, 194, 195, 210, 213, 215, 221, 221, 222, 228, 236, 238], "ζ = 1/4*": [26, 35, 35, 41, 48, 52, 57, 60, 64, 76, 78, 81, 82, 95, 99, 109, 131, 137, 187, 189, 192, 193, 200, 202, 219, 220, 231, 236, 244, 253], "ζ = 1/2": [31, 38, 39, 49, 56, 60, 63, 64, 65, 73, 84, 86, 90, 95, 98, 110, 111, 134, 180, 180, 184, 186, 186, 194, 217, 219, 234, 240, 252, 269]}, "(ζ, ζ, 0)": {"ζ = 0": [0, 0, 0, 35, 35, 37, 38, 55, 55, 59, 71, 80, 82, 87, 105, 114, 136, 163, 194, 194, 195, 210, 213, 215, 221, 221, 222, 228, 236, 238], "ζ = 1/3*": [47, 50, 50, 56, 56, 60, 64, 72, 72, 76, 83, 83, 84, 91, 101, 101, 124, 124, 173, 173, 178, 178, 197, 207, 231, 233, 236, 236, 246, 246], "ζ = 1/2": [31, 38, 39, 49, 56, 60, 63, 64, 65, 73, 84, 86, 90, 95, 98, 110, 111, 134, 180, 180, 184, 186, 186, 194, 217, 219, 234, 240, 252, 269]}, "(0, 0, ζ)": {"ζ = 0": [0, 0, 0, 35, 35, 37, 37, 55, 55, 59, 72, 80, 80, 87, 114, 114, 120, 181, 194, 194, 195, 195, 210, 216, 221, 221, 222, 222, 238, 242], "ζ = 1/4*": [9, 9, 19, 28, 28, 43, 43, 51, 54, 54, 77, 80, 80, 86, 114, 114, 120, 181, 194, 194, 195, 195, 210, 215, 221, 221, 222, 222, 238, 242], "ζ = 1/2": [15, 15, 23, 23, 36, 36, 47, 47, 51, 51, 80, 80, 81, 84, 114, 114, 120, 181, 194, 194, 195, 195, 211, 215, 221, 221, 222, 222, 239, 242]}}, "density_of_states": {"bin_width_cm-1": 20, "percent_of_modes": [0, 7, 16, 13, 12, 7, 4, 0, 4, 13, 6, 10, 6, 1]}, "mean_frequency_cm-1": 129, "mean_frequency_by_element_cm-1": {"Ba": 82, "Mg": 186, "Bi": 70}, "debye_temperature_of_the_mean_frequency_K": 248, "widest_gap_cm-1": 0, "zero_point_energy_meV_per_atom": 24.1, "vibrational_free_energy_meV_per_atom": {"50 K": 23, "100 K": 16, "200 K": -11, "298 K": -49, "600 K": -210, "1000 K": -483}, "vibrational_entropy_J_per_K_mol_atoms": {"50 K": 7.9, "100 K": 18.1, "200 K": 32.6, "298 K": 42.0, "600 K": 59.0, "1000 K": 71.7}, "isochoric_heat_capacity_J_per_K_mol_atoms": {"50 K": 11.2, "100 K": 18.3, "200 K": 22.8, "298 K": 23.9, "600 K": 24.7, "1000 K": 24.8}, "isochoric_specific_heat_at_298_K_J_per_g_K": 0.218, "mean_on_site_force_constant_N_per_m": {"Ba": 59, "Mg": 54, "Bi": 80}, "rms_displacement_along_one_axis_at_298_K_Å": {"Ba": 0.113, "Mg": 0.137, "Bi": 0.116}, "rms_displacement_along_one_axis_at_0_K_Å": {"Ba": 0.041, "Mg": 0.067, "Bi": 0.038}, "rms_displacement_by_axis_at_298_K_Å": {"Ba": {"c": 0.113, "perpendicular to c": 0.114}, "Mg": {"c": 0.135, "perpendicular to c": 0.138}, "Bi": {"c": 0.109, "perpendicular to c": 0.119}}}, "structure": {"cell": {"a": 4.756, "c": 15.643}, "sites": [["Ba", "1a", 0, 0, 0], ["Mg", "1b", 0, 0, 0.5], ["Mg", "2d", "1/3", "2/3", 0.2048], ["Mg", "2d", "1/3", "2/3", 0.67], ["Bi", "2d", "1/3", "2/3", 0.3962], ["Bi", "2d", "1/3", "2/3", 0.8581]], "relaxed_in": "r²SCAN+rVV10", "starting_structure": "a calculated one, made by putting other elements into a structure from the Materials Project or the Crystallography Open Database and relaxing it with the learned potential PET-OMat"}, "ground_state": {"method": "r²SCAN+rVV10", "program": "dft", "energy_above_hull_meV_per_atom": 7, "magnetic_order": "none"}, "notes_on_the_results": {"notes": ["The zone's boundary is listed only where a wave doubles the cell. The softest mode there has 74% of its kinetic energy on Bi and 18% on Ba, and moves the atoms mostly perpendicular to c.", "The spectrum has no gap wider than 6 cm⁻¹."]}, "run_times": {"this_property": ["r²SCAN+rVV10 single point (10 atoms, 288 k-points): 24 s on 4 vCPUs (AMD EPYC).", "r²SCAN+rVV10 single point, 39 runs: from 16 s (10 atoms, 288 k-points) to 60 s (20 atoms, 144 k-points) on 16 vCPUs (AMD EPYC), summing to 28 min.", "r²SCAN DFPT permittivity and Born charges with their ground state (10 atoms, 144 k-points, 1,125-point k-mesh for the density and further k-points of its own for the field's response): 2.3 min on 16 vCPUs (AMD EPYC).", "phonopy, phonon spectrum and thermal properties from given force constants (10 atoms): 2 s on 4 vCPUs (AMD EPYC).", "phonopy, phonon density of states from given force constants (10 atoms): 2 s on 4 vCPUs (AMD EPYC).", "phonopy, phonon dispersion from given force constants (10 atoms): 2 s on 4 vCPUs (AMD EPYC).", "Together these used 8.1 vCPU-hours."]}}